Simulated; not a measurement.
{"film": "amorphous In–Al–Zn oxide (In:Al:Zn = 3:1:2)", "defect": "one added H", "series": "Added H atoms in amorphous In–Al–Zn oxide (In:Al:Zn = 3:1:2), from site to site", "method": "Plane-wave PAW DFT in our DFT code, at the one k-point (¼, ¼, ¼) and at the film's own fixed lattice. r²SCAN found the structures, with the middle of a smooth cutoff at 330 eV in the searches and then at 540 eV. HSE06, DD-PBE0 and HISS are single points at those structures, at 510 eV. DD-PBE0 has 1/ε∞ = 0.274 of exact exchange, by the film's calculated ε∞, and HISS is a double range-separated hybrid. An even number of electrons was relaxed without spin, and then tested for a lower magnetic state in r²SCAN, but in the hybrids only at saddles with a narrow gap. \"HSE06, relaxed\" is no single point, but has each structure converged again in HSE06. At each charge DFT relaxed starting structures about the site, and for a full shell that stayed there a learned potential proposed more. The lowest form at the site was taken, which needn't be the lowest in the cell. Where hops were searched, it then settled, step by step, into any lower minimum that it reaches with its electrons kept, either over less than 0.2 eV or, if that minimum is no hop away, by a way no higher than its lowest hop. Values are for the settled form unless they say otherwise. H was searched throughout one sphere, of radius 3.5 Å about an O, so its forms lie at different places. At +1 it's a hydroxyl. At −1 it was searched as H⁻ on metal, and separately as a hydroxyl beside two electrons that metals trap within 4.2 Å of the H, and a level takes the lower of those in each method unless it says otherwise. That second search mostly began by drawing two metals together as the O between them made way, or by making room for a lone pair on any Sn, Sb or Ge. It had no learned potential, hops or settling, so how fast its form arises is unknown, and charge 0 wasn't started from it. A formation energy has the Fermi level at the conduction edge, counts O from ½O₂ and H from ½H₂ at rest, and has Kumagai and Oba's correction for a charge's images. A level (q/q′) is the Fermi level at which those charges tie. Levels are counted from the same method's conduction edge in the perfect cell, with its atoms at rest, so a negative one is in the gap and a positive one in the band. That edge is at Γ, from a 2×2×2 mesh. Electrons that spread over more than a quarter of the atoms are the band's, and give no value. Atoms' shares and charges, lengths and harmonic wavenumbers are r²SCAN's. A free energy adds the ideal gas and three modes for each atom that comes or goes, and no other change in the film's vibrations or edges. To see whether the glass itself had relaxed, each full shell's form was undone, with any missing O put back in the best of up to 25 holes. A form one hop away wasn't, and may include such a gain. It's the end of one of the lowest few hops, and others may end lower. A metal counts as bonded to O and to H within 2.65 and 2.45 Å for In, 2.35 and 2.2 Å for Al and 2.5 and 2.25 Å for Zn. A bond to O is broken or made if it passes that by 0.15 Å on both sides. Coordinates are in Å from the O, the vacant site, the H or the middle of two H.", "film's_making": "The film is modelled by 6 cubic and periodic cells of 154 atoms, with no surface and no hydrogen of their own. They're fully oxidised (In at +3, Al at +3, Zn at +2), so no cation dopes them, and they have no carriers. A learned potential cooled each from a melt, at 30 K/ps from 1,900 to 700 K, at no pressure. Its cations began mixed at random, and cells so small can't show whether they would separate. r²SCAN relaxed the cells to zero pressure, though a cube keeps a shear stress, mostly of 1 to 2 GPa, and aged them: it put a vacancy (neutral, and +2) or a proton at each O, or a hydride beside each metal atom, relaxed, undid that and relaxed again, and kept forms that were over 0.04 eV lower with no O–O or metal–metal bond. A wider search can still find lower ones. A sputtered or ALD film isn't made so, and its structure may differ.", "known_errors": "A random sample of defects was repeated, across some tens of amorphous oxides of In or Sn with various other cations. At the same structures, 34 r²SCAN levels differed in VASP by 0.03 eV, and 70 formation energies by 0.05 (root mean squares; 2 and 4% of the gap). From each method's conduction edge, 136 levels lay on average 0.53 eV higher in r²SCAN than in the RPA with G₀W₀'s edge, and 0.38 higher in HSE06 (20 and 14% of G₀W₀'s gap). DD-PBE0's and HISS's differed from the RPA's by 2 and 4% of it (root mean squares), though their gaps are 19 and 23% wider. None of those was a one-electron level, or that of a hydroxyl's own search. At 16 sites in ten oxides with other cations than In, Ga and Zn, about 50% more starts were added to r²SCAN's search for a hydroxyl at −1. Fourteen kept their energy within 0.05 eV. One came out 0.09 eV higher, and one 0.74 lower, which lowers its level by about a third of r²SCAN's gap. The following tests are of the same methods in amorphous In–Ga–Zn oxides. At 34 sites r²SCAN's search was repeated with twice the effort and another seed. Of their 60 forms, 49 kept their energy within 0.05 eV. Seven came out lower, by up to 0.4 eV (about 30% of r²SCAN's gap), and four higher, by up to 0.75. Forms in five compositions were relaxed again in cells eight times as large, in r²SCAN at the lower cutoff and with no new search. Some bare vacancies then gave their electrons to the band, and fell by 0.4 to 1.5 eV (30% of r²SCAN's gap or more), so the small cell can hold forms that a film wouldn't. They were all three neutral ones whose filled level lay within 0.3 eV of the conduction edge, three of 13 from there to 0.7, and seven of nine at +1 within 0.6, but none of 13 deeper forms. With electrons kept at the defect, 39 levels moved by 0.05 eV (root mean square; 4% of that gap), and 81 formation energies by 0.06, but 20 others, in which more than five atoms move over 0.5 Å, by 0.18 (15%). Those tests were made before the hydroxyl was searched at −1. With about twice the starts its energy stayed within 0.05 eV at 17 of 24 sites, fell at six, by up to 0.3 eV (about 25% of r²SCAN's gap), and rose at one, by 0.4. A site then also starts from the whole cell's other minima, which lowered about one in eight, by a median of 0.3 eV and up to 1.2. Others may be missed by as much. In cells eight times as large, 20 forms with two electrons trapped beside one H were relaxed again too. Five of the nine whose filled level lay over r²SCAN's conduction edge or within 0.3 eV of it gave them to the band, but none of 11 deeper ones. With their electrons kept, their levels moved by 0.05 eV (root mean square; 3% of r²SCAN's gap). With the hydroxyl, 13 r²SCAN levels differed in VASP by 0.02 eV (2% of the gap), and 11 lay on average 0.57 eV over the RPA's, HSE06's 0.36 over, DD-PBE0's 0.04 under and HISS's 0.06 over (19, 12, 1 and 2% of G₀W₀'s gap). The correction for images puts its whole charge at the H, which by a model of two point charges lowers its level by about 0.02 eV.", "lab_check": "Nothing that this method gives for defects in this film has been checked against measurements. Against six measured amorphous oxides with Sn or Mg, HSE06's gaps were on average 31% too narrow, and HISS's and DD-PBE0's 12 and 15% off (root mean squares). What follows is of the same method in oxides of In, Ga and Zn alone. We found no measured thermodynamic level or formation energy of this defect in an amorphous film, so those and their trends with composition are unchecked. r²SCAN and HSE06 make H a shallow donor in crystalline ZnO, In₂O₃ and β-Ga₂O₃, as H or muonium is observed to be, while DD-PBE0 and HISS put its (+1/−1) level 0.3 eV under β-Ga₂O₃'s conduction edge. In dense amorphous InGaZnO₄ each method makes the lowest H⁺ stabler than the lowest H⁻ up to the conduction edge, in all eight cells, and in HSE06 no neutral atom was stable at any of 58 sites, as measured carriers and muons imply. A hydroxyl beside two trapped electrons, which was searched after that check, is stabler than the cell's lowest H⁺ at the edge in one of them in DD-PBE0 and HISS, and in none in r²SCAN or HSE06. With no bar set, H⁻'s filled level there (at the 50 or so sites where it stood out from the valence band) was on average 27% shallower in HSE06 than a measured state that grows with H but may be OH's, and 3 to 6% deeper in HISS and DD-PBE0. Five of hydrogen's harmonic wavenumbers in crystalline ZnO and In₂O₃ were 5.3% from measured ones in r²SCAN (root mean square, with the stretches' anharmonicity taken out), which just misses our bar of 5%. HSE06's gap of amorphous InGaZnO₄ is 21% under measured ones, and DD-PBE0's and HISS's are 8 to 9% over.", "cell": {"atoms": "In33 Al11 Zn22 O88", "side_Å": 12.57, "film's_density_g/cm³": 5.88}, "site": "cell 3, site 137, an O that was chosen at random, apart from its cell's others", "cell's_gap_eV": {"r²SCAN": 1.38, "HSE06": 2.44, "DD-PBE0": 3.37, "HISS": 3.37, "HSE06, relaxed": 2.5}, "calculated_static_permittivity_in_the_correction": 13.8, "charges": [{"charge": "+1", "starting_structures": "59, of which 16 went to another place or bonding", "hydrogen_is": "a hydroxyl", "hydrogen": [{"nearest_O_Å": 0.977, "next_O_Å": 1.9, "between_those_O_Å": 2.85, "nearest_O's_metals": "In at 2.23 Å (6 O), In at 2.26 Å (6 O), In at 2.44 Å (6 O)", "Bader_charge_e": 0.59}], "from_the_chosen_site_Å": 4.48, "film's_change": {"furthest_move": "Zn by 1.47 Å", "move_over_0.5_Å": "1 Zn, 1 O and 1 In", "bonds_broken": "1 In–O and 3 Zn–O", "bonds_made": "1 In–O and 1 Zn–O"}, "atoms_within_3.5_Å_xyz": "H 0.00 0.00 0.00; O 0.66 0.32 0.65; O -1.55 -0.17 -1.09; Zn -2.50 -0.13 0.76; In 0.43 -0.86 2.52; In -0.13 2.30 1.41; Zn -0.70 -1.83 -1.91; O 0.32 2.62 -0.76; O -1.54 -1.52 1.81; O -2.09 1.80 0.60; In -1.64 1.89 -1.53; In 2.39 1.76 -0.28; O -0.27 -3.12 -0.47; Zn 2.25 -0.39 -2.27; O 1.98 -2.02 1.59; O -0.64 1.05 3.08; O 0.77 -1.30 -3.02; O 3.37 -0.12 -0.58; Zn 1.69 -3.02 -0.03", "H's_wavenumbers_cm⁻¹": [3502, 948, 837], "formation_energy_eV": {"r²SCAN": -1.1, "HSE06": -1.0, "DD-PBE0": -0.62, "HISS": -0.72, "HSE06, relaxed": -0.96}, "of_which_the_images'_correction_in_r²SCAN_eV": 0.08}, {"charge": "0", "searched_without": "any start from the hydroxyl beside trapped electrons, which with one electron may be a form too, and the lowest", "starting_structures": "2, of which 2 gave electrons to the conduction band", "no_form": "r²SCAN found none here, and the hybrids weren't tried."}, {"charge": "−1", "searched_as": "H⁻ on metal", "starting_structures": "45, of which 6 went to another place or bonding and 11 gave electrons to the conduction band", "hydrogen_is": "H on metal", "hydrogen": [{"nearest_O_Å": 2.494, "its_metals": "Zn at 1.72 Å (4 O), In at 1.81 Å (4 O)", "Bader_charge_e": -0.42}], "from_the_chosen_site_Å": 3.01, "film's_change": {"furthest_move": "O by 1.73 Å", "move_over_0.5_Å": "2 O", "bonds_broken": "1 In–O", "bonds_made": "1 In–O"}, "atoms_within_3.5_Å_xyz": "H 0.00 0.00 0.00; Zn -0.73 -1.33 -0.81; In 1.73 0.50 0.15; O -1.70 -1.35 1.23; O -1.76 1.74 -0.38; Zn 0.20 -1.76 1.84; O 1.17 1.57 -1.70; O 0.46 -2.70 0.08; In -2.17 0.69 1.54; O 1.93 -0.73 1.99; O -0.18 1.06 2.67; O 0.40 -1.75 -2.38; O 2.86 -0.64 -1.14; Zn -2.52 0.55 -1.81; O -2.66 -1.41 -1.35; Zn -0.10 1.15 -3.26", "H's_wavenumbers_cm⁻¹": [1636, 933, 683], "highest_filled_Kohn–Sham_level_with_over_8%_on_H,_where_near_or_over_the_valence_edge_eV": {"HSE06": -2.06, "DD-PBE0": -2.97, "HISS": -2.9, "HSE06, relaxed": -2.02}, "formation_energy_eV": {"r²SCAN": 1.49, "HSE06": 1.44, "DD-PBE0": 1.06, "HISS": 1.22, "HSE06, relaxed": 1.41}, "of_which_the_images'_correction_in_r²SCAN_eV": 0.07, "a_lower_form_one_hop_away": {"hop": "H moves among the metals", "barrier_in_r²SCAN_eV": 0.39, "formation_energy_eV": {"r²SCAN": 1.32, "HSE06": 1.13, "DD-PBE0": 0.72, "HISS": 0.74, "HSE06, relaxed": 1.09}}, "to_add_for_a_free_energy_eV": {"for its H, against 0.05 bar of H₂": {"100 °C": 0.32}}}, {"charge": "−1", "searched_as": "a hydroxyl beside two trapped electrons", "starting_structures": "95, of which 70 gave electrons to the conduction band, 13 went to another place or bonding and 1 trapped their charge elsewhere in the film", "hydrogen_is": "a hydroxyl", "hydrogen": [{"nearest_O_Å": 0.982, "next_O_Å": 1.83, "between_those_O_Å": 2.81, "nearest_O's_metals": "In at 2.17 Å (6 O), In at 2.21 Å (6 O), In at 2.36 Å (6 O)", "Bader_charge_e": 0.59}], "trapped_electrons": {"of_the_highest_filled_level": "In with 3 O has 23% (and gains 0.79 e), Zn with 3 O has 16% (and gains 0.35 e)", "closest_of_those_metals": "In–Zn at 2.52 Å, against 3.40 in the perfect film"}, "from_the_chosen_site_Å": 0.87, "film's_change": {"furthest_move": "O by 1.44 Å", "move_over_0.5_Å": "1 O and 2 In", "bonds_broken": "3 In–O and 1 Zn–O", "bonds_made": "2 In–O"}, "atoms_within_3.5_Å_xyz": "H 0.00 0.00 0.00; O -0.79 0.47 0.34; O 1.46 -0.99 -0.48; O -1.07 -1.07 -1.87; In -1.23 -0.88 2.03; In 0.84 -0.21 -2.41; O 0.82 1.74 -1.68; Zn 0.02 -2.49 -0.75; In -0.42 2.58 -0.03; In 2.54 0.90 -0.03; O 0.81 -0.71 2.59; In -2.64 0.19 -1.10; O 1.44 2.39 1.06; O -0.65 -2.89 1.07; O -3.12 -0.37 1.05", "H's_wavenumbers_cm⁻¹": [3366, 1090, 870], "trapped_electrons'_Kohn–Sham_level_eV": {"r²SCAN": -0.21, "HSE06": -0.77, "DD-PBE0": -1.59, "HISS": -1.26, "HSE06, relaxed": -0.88}, "formation_energy_eV": {"r²SCAN": 1.11, "HSE06": 0.85, "DD-PBE0": 0.46, "HISS": 0.55, "HSE06, relaxed": 0.82}, "of_which_the_images'_correction_in_r²SCAN_eV": 0.09, "to_add_for_a_free_energy_eV": {"for its H, against 0.05 bar of H₂": {"100 °C": 0.45}}, "relaxed_at_+1,_in_r²SCAN_at_the_lower_cutoff": {"over_the_form_given_at_+1_eV": 0.58, "film's_furthest_atom_from_its_first_place_Å": 0.35}}], "level_(+1/−1)_from_the_conduction_edge_eV": {"r²SCAN": 1.11, "HSE06": 0.93, "DD-PBE0": 0.54, "HISS": 0.63, "HSE06, relaxed": 0.89}, "that_level_with_each_form_at_−1_eV": {"searched as H⁻ on metal": {"r²SCAN": 1.29, "HSE06": 1.22, "DD-PBE0": 0.84, "HISS": 0.97, "HSE06, relaxed": 1.19}, "searched as a hydroxyl beside two trapped electrons": {"r²SCAN": 1.11, "HSE06": 0.93, "DD-PBE0": 0.54, "HISS": 0.63, "HSE06, relaxed": 0.89}}, "that_level_with_the_lower_forms_one_hop_away_eV": {"r²SCAN": 1.11, "HSE06": 0.93, "DD-PBE0": 0.54, "HISS": 0.63, "HSE06, relaxed": 0.89}, "stable_charge_at_the_conduction_edge,_before_any_hop": {"r²SCAN": "+1", "HSE06": "+1", "DD-PBE0": "+1", "HISS": "+1", "HSE06, relaxed": "+1"}, "those_methods_agree_on_it": true, "notes": ["At charge +1, it settled outside the places or the bonding that were searched, and the values are for where it went.", "At charge +1, the film doesn't go back once the defect is undone, but in r²SCAN stays 0.41 eV over where it began.", "In the second form at −1, in r²SCAN, the highest filled level lies over the conduction edge or within 0.3 eV of it, so in a larger cell the band may take its electrons."], "note_on_the_runs": "A run of rough relaxations has up to four, with the time of all and the steps of the longest.", "run_times": ["rough r²SCAN relaxations of a search, in our DFT code, 59 runs (154 to 155 atoms): 68 to 2,646 s each on 4 vCPUs (AMD EPYC, Intel Xeon).", "relaxations with a learned potential, and not DFT, 2 runs (155 atoms): 5 to 7 s each on one shared H100.", "r²SCAN relaxation and single point, in our DFT code, 5 runs (154 to 155 atoms): 226 to 582 s each on 8 vCPUs (AMD EPYC, Intel Xeon).", "single points in HSE06, DD-PBE0, HISS, with the search for lower states, in our DFT code, 3 runs (155 atoms): 556 to 1,328 s each on 16 vCPUs (AMD EPYC, Intel Xeon).", "HSE06 relaxation and single point, in our DFT code, 3 runs (155 atoms): 317 to 1,521 s each on 16 vCPUs (AMD EPYC, Intel Xeon).", "r²SCAN force constants by finite differences, in our DFT code, 3 runs (155 atoms): 527 to 1,160 s each on 8 vCPUs (Intel Xeon).", "the molecule H₂ in each method, in our DFT code (2 atoms): 158 s on 8 vCPUs (AMD EPYC).", "single points in HSE06, DD-PBE0, HISS, with the search for lower states, in our DFT code (154 atoms): 46 s on one H100.", "HSE06 relaxation and single point, in our DFT code (154 atoms): 20 s on one H100.", "single points in r²SCAN, HSE06, DD-PBE0, HISS, with the search for lower states, in our DFT code (154 atoms): 174 s on one H100.", "single points in HSE06, with the search for lower states, in our DFT code (154 atoms): 46 s on one H100."]}